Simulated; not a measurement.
{"title": "HCl replacing OCH₃ on (*O)₃Si(OCH₃), on α-cristobalite SiO₂(101) with 4.9 single silanols per nm²", "sort": "exchange of an end group", "process": "chemical etching, by neutral molecules or atoms in a vacuum, with no ions, light or solvent", "equation": "(*O)₃Si(OCH₃) + HCl(g) → (*O)₃SiCl + CH₃OH(g)", "notation": "A star marks an atom that is bound to the rest of the solid, a dot a dangling bond, and (g) one molecule or atom in the gas.", "surface": "α-cristobalite SiO₂(101) with 4.9 single silanols per nm². On the reacting Si atom, OCH₃ took the place of OH.", "molecules": ["HCl, hydrogen chloride"], "series": [{"series": "A molecule breaks one of a surface atom's bonds (the proton's relay: none; the surface: α-cristobalite SiO₂(101) with 4.9 single silanols per nm²; the site: 1; the bond: to OCH₃; the atom's end groups: (OCH₃); the atom's bonds to the solid: 3)", "what_changes": "the etchant", "here": "HCl"}, {"series": "A molecule breaks one of a surface atom's bonds (the etchant: HCl; the proton's relay: none; the surface: α-cristobalite SiO₂(101) with 4.9 single silanols per nm²; the site: 1; the atom's bonds to the solid: 3; the kind of bond: an end group's)", "what_changes": "the atom's end groups", "here": "(OCH₃), bond to OCH₃"}, {"series": "A molecule breaks one of a surface atom's bonds (the etchant: HCl; the proton's relay: none; the atom's end groups: (OCH₃); the atom's bonds to the solid: 3; the kind of bond: an end group's)", "what_changes": "the surface and its site", "here": "α-cristobalite SiO₂(101) with 4.9 single silanols per nm²; site 1; (*O)₃Si(OCH₃); bond to OCH₃"}], "method": {"slab": "The slab was cut from the bulk crystal, with two sheets of tetrahedra. Its lowest layers are held at the bulk's places, and their cut bonds are capped with H. Its top was annealed with the learned potential PET-MAD-S 1.6, and r²SCAN+rVV10 then chose among several forms. For this record DFT relaxed all but the 40 held atoms of the slab's 115 (Si₃₂CH₁₈O₆₄), in a periodic cell of 12.86 by 12.86 Å at 99° (1.63 nm²) that is 25 Å high. The cell's sides and the held atoms' places were set beforehand, with our DFT code, another plane-wave PAW code.", "dft": "Plane-wave PAW DFT in VASP 6.6.1, with a cutoff of 500 eV, the Γ point alone, Gaussian smearing of 0.01 eV and a dipole correction. Each gas is one molecule in a box, at the same cutoff. The PAW datasets are VASP's C_GW_new, Cl_h, H_GW, O_GW_new and Si, whose projectors are applied in real space on slabs. Structures were converged on r²SCAN+rVV10's own forces, to 0.03 eV/Å unless a doubt says otherwise, by our optimiser, in which a learned potential only chooses the next point. Each energy is then a single point from a fresh start, with its total moment held at a whole number. Where a closed shell on a slab had orbitals that polarise easily, or a narrow gap, a start with opposed moments was tried too, and a triplet if that won, if the gap was narrow or, in r²SCAN+rVV10, if one atom had filled and empty levels close together. A molecule with a small gap was tried at other total moments. Other methods began from r²SCAN+rVV10's moments, and on a slab kept an open shell's total. The lowest state is given, and that search can miss a lower one. The values in HSE06-D3(BJ), rev-vdW-DF2 and RPBE are such single points on r²SCAN+rVV10's structures, and not those methods' own minima or saddles. RPBE has no dispersion term, so can put a state that dispersion binds, as it does a large adsorbed molecule, far too high. Short launches in RPBE start each run, seed its spins, and print the charges of r²SCAN+rVV10's orbitals, which they then hold still. Their energies and forces, of which VASP can warn, aren't used. HSE06's exact exchange is on VASP's coarser grid (PRECFOCK = Fast), which by an estimate puts about 1% of such cases off by 0.02 to 0.05 eV, or over 10% of a small value.", "search": "Paths were searched with the potential PET-MAD (PET-MAD-S 1.6, learned from r²SCAN without spin), with D3(BJ) added. From 1 choice of reacting atoms it relaxed 156 poses with the bonds half made, tried to climb from 6 of them to saddles, and drove the bonds from 16 other starts, and found 18 paths, repeats included. 4 of the lowest paths were then tried in DFT. The record gives one that runs downhill from the gas if there is one, and otherwise the lowest, preferring those without side reactions. Each saddle has a negative curvature in DFT, and was followed down on both sides. A lower path, or another reaction altogether, may exist. Any barrier between the gas and the path's start wasn't searched for in DFT. Beside those counts, a second search from 24 new starts, with another learned potential, offered DFT two further paths. The path that is given came from it. The lowest product was also sought by a second search, from new starts. Adsorbed forms were then sought again, by 114 relaxations on PET-MAD, this time also keeping those in which a proton passes to a base. DFT relaxed none of the new forms.", "clusters": "A value “on a cluster” is the slab's in HSE06-D3(BJ), plus the named method's less HSE06-D3(BJ)'s on CH7ClO4Si, which is cut from each structure around the reacting atoms, with H on its 3 cut bonds. A gas is its own cluster. Those runs are PySCF's, all-electron and scalar-relativistic (X2C), with density fitting and no counterpoise correction. The functionals are in x2c-TZVPPall with added diffuse functions, and the VV10 and rVV10 terms are evaluated on densities that were converged without them. CCSD(T) is on restricted Hartree–Fock orbitals in x2c-TZVPPall, with a frozen core, and without the empty natural orbitals that MP2 and HSE06 hardly fill. MP2 adds those orbitals and the step to x2c-QZVPPall with diffuse functions, without extrapolating. Whatever the cluster leaves out, such as most of a molecule's binding by dispersion, stays the hybrid's. As a test of the cut, the change from r²SCAN+rVV10 to HSE06-D3(BJ) in the barrier differs by 0.03 eV between cluster and slab, or 3% of that value. In six steps of deposition, ωB97M-V's values on a cluster lay a mean 0.07 eV (6%) from its values on the whole slab in our DFT code, mostly binding more, and 0.19 eV (25%) for one adsorption.", "zero_point_terms": "They are harmonic, from the vibrations of 11 atoms at and around the reacting bonds, with all the others held. DFT's are from central differences of 0.03 Å, which soften the turning of an X–H, so that a free H₂'s or HF's reads up to about 200i cm⁻¹. "}, "known_errors": ["Where 17 saddles from the same search were set against experiments, mostly for small molecules on silicon and metals, r²SCAN+rVV10's energy from the gas was off by 0.38 eV on average (70% of their mean size), and too low in 16. Against seven measured activation energies of eliminations from silanes, halodisilanes and germanes in the gas, r²SCAN+rVV10 with zero-point terms was off by 0.18 eV on average (8%), and missed our mark on the changes between like reactions (0.28 eV off, or about 100% of their mean size). On those molecules ωB97M-V (7%) and CCSD(T) (5%) met our marks. The highest step of one atom's removal didn't predict the measured activation energies of eight whole etches of Si and SiO₂, and missed our mark. Three of those, all by halogens or their atoms, had a stage for which no path to a stable product was found, and the other five were off by 0.8 eV on average (about 80%). These checks, and any counts of repeated searches, are from calculations in our DFT code, another code. The quickest 26 of 28 steps that were searched afresh in both codes had the same sort of outcome, though in one a search found only a part of the path. Their r²SCAN+rVV10 barriers and other energies differed by a mean 0.018 eV (under 2%), and by at most 0.05 eV but for two reaction energies (0.13 and 0.28 eV), whose searches probably found different products. The other 2 weren't compared.", "In a random 44 steps with a whole barrier, a harder search from another seed moved that by a mean 0.04 eV (3%), and lowered no highest saddle by over 0.05 eV, but in two it found only a barrier 0.3 or 0.5 eV (5 or 48%) higher. Of eight with a partial or stray path, it lowered one by 1.05 eV (75% of those barriers' mean). Of 11 with no barrier, it gave a saddle in one. ", "Energies are electronic ones, extrapolated to no smearing, with no zero-point, thermal or entropy terms and no spin–orbit coupling. They hold for this slab and coverage, and the slab's size wasn't varied for this case.", "A lower adsorbed form may still lie nearby. "], "reacting_bonds": {"mechanism_searched": "The reacting Si atom gains Cl, and the O atom from which it parts gains H.", "site_and_mechanism": "directly", "bonds_to_form": ["Si81–Cl116", "O111–H117"], "bonds_to_break": ["Cl116–H117", "Si81–O111"]}, "outcome": "Two saddles were found on the path.", "values": [{"quantity": "barrier", "definition": "The energy of saddle 2 less that of the path's start. It's the path's largest rise from a minimum to a later saddle.", "eV": {"r²SCAN+rVV10": 1.21, "CCSD(T) on a cluster": 1.3, "HSE06-D3(BJ)": 1.27, "rev-vdW-DF2": 1.17, "RPBE": 1.44, "ωB97M-V on a cluster": 1.16}, "agreement": "The slab's 3 methods with dispersion span 0.10 eV, or 8% of r²SCAN+rVV10's value.", "zero_point_term_to_add_eV": {"r²SCAN+rVV10": 0.1}}, {"quantity": "saddle's energy from the gas", "definition": "The energy of saddle 2 less that of the reactants apart. It's negative where the saddle lies below the gas's level.", "eV": {"r²SCAN+rVV10": 0.71, "CCSD(T) on a cluster": 0.92, "HSE06-D3(BJ)": 0.79, "rev-vdW-DF2": 0.72, "RPBE": 1.32, "ωB97M-V on a cluster": 0.76}, "agreement": "The slab's 3 methods with dispersion agree on the sign, and span 0.08 eV, or 11% of r²SCAN+rVV10's value. RPBE, without dispersion, has the same sign as r²SCAN+rVV10.", "zero_point_term_to_add_eV": {"r²SCAN+rVV10": 0.15}}, {"quantity": "reverse barrier", "definition": "The energy of saddle 2 less that of the path's end. It's the largest such rise on the way back from the path's end.", "eV": {"r²SCAN+rVV10": 0.79, "CCSD(T) on a cluster": 0.91, "HSE06-D3(BJ)": 0.9, "rev-vdW-DF2": 0.77, "RPBE": 1.1, "ωB97M-V on a cluster": 0.81}, "agreement": "The slab's 3 methods with dispersion span 0.13 eV, or 16% of r²SCAN+rVV10's value.", "zero_point_term_to_add_eV": {"r²SCAN+rVV10": 0.03}}, {"quantity": "adsorption energy", "definition": "The energy of the path's start less that of the reactants apart. It's negative where the gas binds, before it reacts. Only places near the reacting sites were searched.", "eV": {"r²SCAN+rVV10": -0.5, "CCSD(T) on a cluster": -0.38, "HSE06-D3(BJ)": -0.49, "rev-vdW-DF2": -0.45, "RPBE": -0.12, "ωB97M-V on a cluster": -0.4}, "agreement": "The slab's 3 methods with dispersion agree on the sign, and span 0.05 eV, or 10% of r²SCAN+rVV10's value. RPBE, without dispersion, has the same sign as r²SCAN+rVV10.", "zero_point_term_to_add_eV": {"r²SCAN+rVV10": 0.06}}, {"quantity": "reaction energy", "definition": "The energy of the products apart less that of the reactants apart. It's negative where the step releases energy. The surface after was relaxed from this path's end, and may not be in its lowest form.", "eV": {"r²SCAN+rVV10": 0.25, "CCSD(T) on a cluster": 0.28, "HSE06-D3(BJ)": 0.17, "rev-vdW-DF2": 0.24, "RPBE": 0.06, "ωB97M-V on a cluster": 0.23}, "agreement": "The slab's 3 methods with dispersion agree on the sign, and span 0.08 eV, or 32% of r²SCAN+rVV10's value. RPBE, without dispersion, has the same sign as r²SCAN+rVV10.", "zero_point_term_to_add_eV": {"r²SCAN+rVV10": 0.08}}, {"quantity": "reaction energy before anything leaves", "definition": "The energy of the path's end less that of the reactants apart.", "eV": {"r²SCAN+rVV10": -0.08, "CCSD(T) on a cluster": 0.0, "HSE06-D3(BJ)": -0.11, "rev-vdW-DF2": -0.05, "RPBE": 0.22, "ωB97M-V on a cluster": -0.05}, "agreement": "The slab's 3 methods with dispersion agree on the sign, and span 0.06 eV. RPBE, without dispersion, has the opposite sign to r²SCAN+rVV10.", "zero_point_term_to_add_eV": {"r²SCAN+rVV10": 0.12}}, {"quantity": "desorption energy of what leaves", "definition": "The energy of the products apart less that of the path's end. It includes the surface's relaxation afterwards, and no barrier to it was searched for.", "eV": {"r²SCAN+rVV10": 0.33, "CCSD(T) on a cluster": 0.28, "HSE06-D3(BJ)": 0.29, "rev-vdW-DF2": 0.28, "RPBE": -0.16, "ωB97M-V on a cluster": 0.28}, "agreement": "The slab's 3 methods with dispersion agree on the sign, and span 0.05 eV, or 15% of r²SCAN+rVV10's value. RPBE, without dispersion, has the opposite sign to r²SCAN+rVV10.", "zero_point_term_to_add_eV": {"r²SCAN+rVV10": -0.04}}], "rate_constants": {"about": "log₁₀ of rates in s⁻¹ over one saddle at one site, by harmonic transition-state theory. Each takes its method's energies, and r²SCAN+rVV10's quantum vibrations of the atoms that the zero-point terms cover, with those under 50 cm⁻¹ raised to that. The spread is that of the methods with dispersion. It isn't the whole error, since tunnelling, other paths, anharmonic motion and the other atoms' entropy are left out. None is given where a barrier is too low for the theory, or from a molecule that the method binds by under 3kT. They haven't been checked against measurements, and aren't rates of growth or etching.", "tables": [{"of": "From the gas over saddle 2. It's for a free site and an ideal gas at 1 Torr, and holds while adsorbed molecules mostly desorb again. None is given where they would mostly fill the site.", "rates": [{"celsius": 25, "log10_per_second": {"r²SCAN+rVV10": -12.5, "CCSD(T) on a cluster": -16.0, "HSE06-D3(BJ)": -13.8, "rev-vdW-DF2": -12.7, "RPBE": -22.8, "ωB97M-V on a cluster": -13.4}, "spread_in_decades": 3.5}, {"celsius": 250, "log10_per_second": {"r²SCAN+rVV10": -6.4, "CCSD(T) on a cluster": -8.4, "HSE06-D3(BJ)": -7.2, "rev-vdW-DF2": -6.5, "RPBE": -12.3, "ωB97M-V on a cluster": -6.9}, "spread_in_decades": 2.0}, {"celsius": 600, "log10_per_second": {"r²SCAN+rVV10": -3.1, "CCSD(T) on a cluster": -4.3, "HSE06-D3(BJ)": -3.6, "rev-vdW-DF2": -3.2, "RPBE": -6.7, "ωB97M-V on a cluster": -3.5}, "spread_in_decades": 1.2}]}, {"of": "From the path's start over saddle 2. The molecule can desorb instead, so this doesn't rank gases by how readily they react.", "rates": [{"celsius": 25, "log10_per_second": {"r²SCAN+rVV10": -10.1, "CCSD(T) on a cluster": -11.6, "HSE06-D3(BJ)": -11.1, "rev-vdW-DF2": -9.5, "RPBE": null, "ωB97M-V on a cluster": -9.3}, "spread_in_decades": 2.3}, {"celsius": 250, "log10_per_second": {"r²SCAN+rVV10": -0.6, "CCSD(T) on a cluster": -1.4, "HSE06-D3(BJ)": -1.2, "rev-vdW-DF2": -0.2, "RPBE": null, "ωB97M-V on a cluster": -0.1}, "spread_in_decades": 1.3}, {"celsius": 600, "log10_per_second": {"r²SCAN+rVV10": 4.4, "CCSD(T) on a cluster": 3.9, "HSE06-D3(BJ)": 4.1, "rev-vdW-DF2": 4.7, "RPBE": null, "ωB97M-V on a cluster": 4.7}, "spread_in_decades": 0.8}]}, {"of": "Backwards from the path's end over saddle 2. The molecule can desorb instead, so this doesn't rank gases by how readily they react.", "rates": [{"celsius": 25, "log10_per_second": {"r²SCAN+rVV10": -2.5, "CCSD(T) on a cluster": -4.6, "HSE06-D3(BJ)": -4.4, "rev-vdW-DF2": -2.1, "RPBE": null, "ωB97M-V on a cluster": -2.8}, "spread_in_decades": 2.5}, {"celsius": 250, "log10_per_second": {"r²SCAN+rVV10": 3.2, "CCSD(T) on a cluster": 2.0, "HSE06-D3(BJ)": 2.2, "rev-vdW-DF2": 3.4, "RPBE": null, "ωB97M-V on a cluster": 3.0}, "spread_in_decades": 1.4}, {"celsius": 600, "log10_per_second": {"r²SCAN+rVV10": 6.2, "CCSD(T) on a cluster": 5.5, "HSE06-D3(BJ)": 5.6, "rev-vdW-DF2": 6.4, "RPBE": null, "ωB97M-V on a cluster": 6.1}, "spread_in_decades": 0.9}]}]}, "notes": ["Where two minima follow each other on the path, the saddle between them wasn't located. They can differ in conformation or in bonding.", "Si81–O111 parted between intermediate 2 and the path's end, along a rough scan that rose by 0.04 eV at most and stayed below the highest saddle.", "A separate search over sites and conformers found no product of this equation alone that lies more than 0.05 eV below this path's."], "states": {"about": "All of these are r²SCAN+rVV10's, unless a key names another method. An atom's number is its place in the cell, and a bonded neighbour is any atom within about 1.3 times the sum of the covalent radii, which at a saddle can be a mere contact. Energies count from the surface before the step, with any arriving gas far away. An imaginary wavenumber is from DFT's curvature along a direction that the optimiser's model gave, so its size is roughly a lower limit. Stiff vibrations are the harmonic ones above 1300 cm⁻¹, of the atoms around the reacting bonds alone. A slab's gap and edges are those of the whole thin slab at its k-points, surface states and underside included, so they aren't the material's own. Where a molecule has no bound empty level, its LUMO is a state of its box. The dipole is the whole cell's, and is positive where its positive end is on top. Bader's charges are from VASP's smooth valence density, in basins that critic2 found, and in tests lay up to 0.23 e from those of our DFT code (about 6% of Si's, and 10% of H's). ", "in_order": [{"state": "the surface before the step", "is": "a minimum", "lengths_Å": {"Si81–O111": 1.62}, "stiff_vibrations_per_cm": [1476, 1487, 1495, 3021, 3098, 3120], "bonded_neighbours_Å": {"Si81": "O78 1.62, O85 1.62, O111 1.62, O57 1.62", "O111": "C112 1.43, Si81 1.62"}, "bader_charges_e": {"Si81": 3.24, "O111": -1.4}, "gap_eV": {"r²SCAN+rVV10": 6.26, "HSE06-D3(BJ)": 7.31}, "band_edges_from_the_vacuum_eV": {"r²SCAN+rVV10": {"highest_filled": -7.68, "lowest_empty": -1.42}, "HSE06-D3(BJ)": {"highest_filled": -8.57, "lowest_empty": -1.26}}, "dipole_e_Å": 0.04, "angles_deg": {"Si81–O111–C112": 125}}, {"state": "the arriving gas", "is": "a molecule of HCl", "lengths_Å": {"Cl116–H117": 1.28}, "stiff_vibrations_per_cm": [2979], "bonded_neighbours_Å": {"Cl116": "H117 1.28", "H117": "Cl116 1.28"}, "bader_charges_e": {"Cl116": -0.3, "H117": 0.3}, "homo_lumo_gap_eV": {"r²SCAN+rVV10": 7.79, "HSE06-D3(BJ)": 8.3}}, {"state": "the path's start", "is": "a minimum", "energy_eV": -0.5, "lengths_Å": {"Si81–Cl116": 3.92, "O111–H117": 1.41, "Cl116–H117": 1.4, "Si81–O111": 1.65}, "stiff_vibrations_per_cm": [1437, 1482, 1488, 1611, 3046, 3135, 3157], "bonded_neighbours_Å": {"Si81": "O78 1.61, O85 1.61, O57 1.61, O111 1.65", "O111": "C112 1.45, Si81 1.65", "Cl116": "H117 1.40", "H117": "Cl116 1.40"}, "bader_charges_e": {"Si81": 3.24, "O111": -1.36, "Cl116": -0.52, "H117": 0.47, "sum over the atoms from the gas": -0.05}, "gap_eV": {"r²SCAN+rVV10": 6.66, "HSE06-D3(BJ)": 7.68}, "dipole_e_Å": -0.06}, {"state": "saddle 1", "is": "a saddle", "energy_eV": 0.52, "lengths_Å": {"Si81–Cl116": 3.84, "O111–H117": 0.98, "Cl116–H117": 3.27, "Si81–O111": 1.74}, "angles_deg": {"H117–Cl116–Si81": 38, "O111–Si81–Cl116": 55, "Cl116–H117–O111": 77, "Si81–O111–H117": 118}, "imaginary_wavenumber_per_cm": 215, "stiff_vibrations_per_cm": [1406, 1447, 1471, 1489, 3057, 3173, 3200, 3594], "bonded_neighbours_Å": {"Si81": "O78 1.58, O85 1.59, O57 1.60, O111 1.74", "O111": "H117 0.98, C112 1.49, Si81 1.74", "Cl116": "none", "H117": "O111 0.98"}, "bader_charges_e": {"Si81": 3.24, "O111": -1.36, "Cl116": -0.77, "H117": 0.73}, "gap_eV": {"r²SCAN+rVV10": 4.48, "HSE06-D3(BJ)": 5.34}, "dipole_e_Å": -0.31}, {"state": "intermediate 1", "is": "a minimum", "energy_eV": 0.47, "lengths_Å": {"Si81–Cl116": 3.78, "O111–H117": 1.0, "Cl116–H117": 3.89, "Si81–O111": 1.74}}, {"state": "saddle 2", "is": "a saddle", "energy_eV": 0.71, "lengths_Å": {"Si81–Cl116": 2.77, "O111–H117": 1.01, "Cl116–H117": 3.68, "Si81–O111": 1.77}, "angles_deg": {"H117–Cl116–Si81": 41, "O111–Si81–Cl116": 74, "Cl116–H117–O111": 29, "Si81–O111–H117": 120}, "stiff_vibrations_per_cm": [1455, 1462, 1472, 1526, 2945, 3062, 3172, 3203], "bonded_neighbours_Å": {"Si81": "O78 1.59, O85 1.61, O57 1.64, O111 1.77", "O111": "H117 1.01, C112 1.47, Si81 1.77", "Cl116": "none", "H117": "O111 1.01"}, "bader_charges_e": {"Si81": 3.22, "O111": -1.38, "Cl116": -0.75, "H117": 0.72}, "gap_eV": {"r²SCAN+rVV10": 4.87, "HSE06-D3(BJ)": 5.72}, "dipole_e_Å": -0.12}, {"state": "intermediate 2", "is": "a minimum", "energy_eV": 0.59, "lengths_Å": {"Si81–Cl116": 2.29, "O111–H117": 1.0, "Cl116–H117": 3.67, "Si81–O111": 1.83}}, {"state": "the path's end", "is": "a minimum", "energy_eV": -0.08, "lengths_Å": {"Si81–Cl116": 2.03, "O111–H117": 0.96, "Cl116–H117": 4.24, "Si81–O111": 4.23}, "stiff_vibrations_per_cm": [1350, 1455, 1481, 1495, 2988, 3046, 3113, 3771], "bonded_neighbours_Å": {"Si81": "O85 1.61, O57 1.61, O78 1.62, Cl116 2.03", "O111": "H117 0.96, C112 1.42", "Cl116": "Si81 2.03", "H117": "O111 0.96"}, "bader_charges_e": {"Si81": 3.18, "O111": -1.17, "Cl116": -0.75, "H117": 0.62}, "gap_eV": {"r²SCAN+rVV10": 5.18, "HSE06-D3(BJ)": 6.26}, "dipole_e_Å": -0.02}, {"state": "the surface after the step", "is": "a minimum", "lengths_Å": {"Si81–Cl116": 2.04}, "bonded_neighbours_Å": {"Si81": "O85 1.61, O57 1.61, O78 1.61, Cl116 2.04", "Cl116": "Si81 2.04"}, "bader_charges_e": {"Si81": 3.18, "Cl116": -0.76}, "gap_eV": {"r²SCAN+rVV10": 6.66, "HSE06-D3(BJ)": 7.71}, "band_edges_from_the_vacuum_eV": {"r²SCAN+rVV10": {"highest_filled": -8.24, "lowest_empty": -1.59}, "HSE06-D3(BJ)": {"highest_filled": -9.14, "lowest_empty": -1.43}}, "dipole_e_Å": -0.14}, {"state": "the leaving gas", "is": "a molecule of CH₄O", "lengths_Å": {"O111–H117": 0.96}, "stiff_vibrations_per_cm": [1368, 1465, 1487, 1501, 2984, 3039, 3110, 3801], "bonded_neighbours_Å": {"O111": "H117 0.96, C112 1.42", "H117": "O111 0.96"}, "bader_charges_e": {"O111": -1.16, "H117": 0.61}, "homo_lumo_gap_eV": {"r²SCAN+rVV10": 6.38, "HSE06-D3(BJ)": 7.06}}]}, "structures": {"about": "Positions in Å of the reacting groups and the atoms that hold them, with the vacuum along +z. The minima and saddles are r²SCAN+rVV10's. The slab is periodic in its plane, so two bonded atoms may be printed a cell apart.", "the path's start": "O57 5.30 11.17 11.69; O78 3.76 13.17 12.42; Si81 5.12 12.37 12.75; O85 6.40 13.34 12.83; O111 4.88 11.81 14.28; C112 5.94 11.28 15.11; H113 6.86 11.86 14.96; H114 5.61 11.38 16.15; H115 6.10 10.24 14.87; Cl116 2.82 12.82 15.90; H117 3.85 12.36 15.06", "saddle 1": "O57 5.26 11.09 11.60; O78 3.82 13.11 12.38; Si81 5.16 12.31 12.62; O85 6.44 13.24 12.82; O111 5.17 11.43 14.13; C112 5.77 11.83 15.43; H113 6.41 12.68 15.21; H114 4.94 12.10 16.08; H115 6.35 10.97 15.77; Cl116 2.67 12.86 15.49; H117 4.65 10.61 14.19", "saddle 2": "O57 5.23 11.11 11.64; O78 3.71 12.96 12.32; Si81 5.03 12.22 12.83; O85 6.31 13.20 12.89; O111 5.28 10.99 14.07; C112 5.98 11.15 15.35; H113 6.35 12.17 15.40; H114 5.27 10.96 16.15; H115 6.80 10.43 15.34; Cl116 3.73 13.15 15.09; H117 5.20 10.02 13.84", "the path's end": "O57 5.29 11.15 11.67; O78 3.71 13.11 12.41; Si81 5.07 12.32 12.77; O85 6.32 13.34 12.84; O111 8.17 10.73 15.17; C112 8.87 11.94 15.41; H113 8.31 12.74 14.93; H114 8.96 12.16 16.48; H115 9.88 11.91 14.97; Cl116 4.81 11.51 14.62; H117 8.65 10.00 15.57"}, "run_times": ["relaxations with the learned potential PET-MAD and D3(BJ) (115 atoms): 118 s on 8 vCPUs (Intel Xeon).", "search for the step's paths with the learned potential PET-MAD and D3(BJ) (117 atoms): 3,418 s on 16 vCPUs (AMD EPYC).", "starts for a second search with the learned potential PET-MAD and D3(BJ) (117 atoms): 379 s on 8 vCPUs (AMD EPYC).", "searches for saddles and their ends with a learned potential, and not DFT (117 atoms): 145 s on one shared H100.", "single points on a second search's paths with the learned potential PET-MAD and D3(BJ) (117 atoms): 181 s on 4 vCPUs (AMD EPYC).", "search for the lowest product with the learned potential PET-MAD and D3(BJ) (117 atoms): 231 s on 16 vCPUs (Intel Xeon).", "first guesses at the step's saddles with the learned potential PET-MAD and D3(BJ) (117 atoms): 211 s on 16 vCPUs (Intel Xeon).", "relaxations with a learned potential, and not DFT (111 atoms): 22 s on one shared H100.", "checks of the proposed structures with the learned potential PET-MAD and D3(BJ) (117 atoms): 58 s on 8 vCPUs (AMD EPYC).", "search for adsorbed complexes with the learned potential PET-MAD and D3(BJ) (117 atoms): 559 s on 16 vCPUs (Intel Xeon).", "single points of a molecule or a capped cluster in HSE06-D3(BJ), ωB97M-V, r²SCAN+rVV10, in a triple-zeta basis, in PySCF, 8 runs (2 to 14 atoms): 6 to 79 s each on 8 vCPUs (AMD EPYC, Intel Xeon).", "CCSD(T) of a molecule or a capped cluster in a triple-zeta basis, with MP2 in a quadruple-zeta one, in PySCF, 4 runs (2 to 12 atoms): 8 to 103 s each on 8 vCPUs (AMD EPYC, Intel Xeon).", "CCSD(T) of a molecule or a capped cluster in a triple-zeta basis, with MP2 in a quadruple-zeta one, in PySCF, 4 runs (14 atoms): 151 to 255 s each on 16 vCPUs (AMD EPYC)."]}